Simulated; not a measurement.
{"material": "amorphous InGaZnO₄", "defect": "B in place of Ga", "method": "These results are calculated by density functional theory, in the hybrid HSE06 unless a key names another functional. The film is modelled by 6 periodic cells, with no surface, which were chosen from 8 for a low energy and a wide gap. First the learned potential PET-MAD-S 1.6 quenched them from the melt at about 60 K/ps, with springs to keep hot anions from pairing. r²SCAN then aged each by keeping whichever of over 100 local disturbances lowered it, and r²SCAN+rVV10 relaxed it to zero stress. Plain r²SCAN then relaxed its atoms once more. Each site is a random Ga atom of a cell. The film only relaxes about the defect, and isn't melted or annealed with it, so an impurity that was there during growth may be bonded otherwise. Our plane-wave PAW DFT code relaxed each charge at fixed volume and spin, first in r²SCAN (500 eV) from distorted starts and from the neighbouring charges' structures, and then in HSE06 (450 eV) from the best of those, at the k-point (¼, ¼, ¼), with Γ too for the band edges. Spin–orbit coupling and zero-point motion are left out. Charged cells have Kumagai and Oba's correction, and vertical levels that of Gake et al., both in our own code, with the film's dielectric constants from perturbation theory in r²SCAN, at Γ in one to three of its cells.", "known_error": "In our tests, mostly on vacancies, H and main-group guests in oxides and nitrides, a site's thermodynamic level in HSE06 moved by 0.05 eV in VASP at the same structures (root mean square), by 0.2 in a cell four times as large, and by 0.2 with 60% more starts, which moved a mean of six sites by 0.1. Most hardly moved, and a few by 1 eV or more. Those starts moved HSE06's vertical levels by 0.4 eV, and formation energies in both HSE06 and r²SCAN by 0.2, apart from two sites in Si₃N₄. Where we compared them, HSE06's gaps of such cells lay from about 1.5 eV under measured ones (SiO₂ and AlN) to about 1 over (Nb₂O₅), so whether a level near an edge is in a real film's gap isn't settled.", "check_against_measurements": "In HSE06, eleven vertical levels in amorphous oxides were 0.9 eV from measured absorption, photoemission and detrapping energies (root mean square), which misses our bar of 0.6, though an absorption also has the attraction that these leave out. The error in a change was 1.2 eV, against 2.1 for predicting none. HSE06's thermodynamic levels in two silicate glasses failed against redox potentials in melts: under 80% of pairs were in order, and changes were worse than predicting none. A melt compensates each charge and these cells don't, and the errors follow the defect's charge, by about 1 eV for each unit.", "definitions": "A level is the Fermi level at which two relaxed charges are equal in energy, whatever barrier lies between them. A vertical level keeps the atoms of its first charge, and has no attraction between electron and hole. Each method's edges are its own highest filled and lowest empty levels of the same cell with nothing added. They can be tail states, and they and the film's own traps can lie on the miscoordinated atoms that a fast quench leaves. U is the level at which a charge gains an electron less that at which it loses one. It is given only at sites where every carrier is on or beside the defect, and the spin on the B changes in both steps with no bond between anions made or broken, so its mean needn't be the difference of the mean levels. A carrier counts as spread if under about half of it lies in a sphere of 15 atoms' volume. So small a cell can't hold a shallow, hydrogen-like state. A state with no unpaired electron is spin-restricted. Each method has its own state of each charge, which is the lowest that it found, except that one with a spread carrier has to be 0.7 eV lower to count, and one with a carrier trapped elsewhere 0.5 eV. Charges that weren't tried can be lower, as the film itself can trap further carriers. A bond is any contact within 0.45 Å of the covalent radii's sum that no third atom bridges at over 80°. Formation energies have the Fermi level at the method's own valence edge, and exchange atoms with α-rhombohedral B and α-Ga. They leave out what the glass itself gained, where undoing the defect shows a gain. If the B held all the change, its formal valence would be the charge plus 3.", "charges_tried": ["+1", "0", "−1"], "sites": 6, "levels": [{"charges": "+1/0", "above_valence_edge_in_hse06_ev": {"mean": 0.58, "standard_deviation": 0.19, "sites": 6}, "below_conduction_edge_in_hse06_ev": {"mean": 2.11, "standard_deviation": 0.23, "sites": 6}, "above_valence_edge_by_site_in_hse06_ev": [0.35, 0.43, 0.46, 0.67, 0.71, 0.85], "above_valence_edge_where_all_carriers_are_on_or_beside_the_defect_in_hse06_ev": {"mean": 0.41, "standard_deviation": 0.05, "sites": 3}, "above_valence_edge_in_r2scan_ev": {"mean": -0.13, "standard_deviation": 0.18, "sites": 5}, "notes_on_hse06": ["At 3 of the 6 sites the spin changes on the atoms beside the B, and hardly on the B itself.", "At 3 of the 6 sites a carrier lies mainly on the film's atoms beyond the defect's first neighbours at charge +1, in a trap that the film has anyway or that the defect made."]}, {"charges": "0/−1", "above_valence_edge_in_hse06_ev": null, "below_conduction_edge_in_hse06_ev": null, "above_valence_edge_by_site_in_hse06_ev": [null, null, null, null, null, null], "notes_on_hse06": ["At all 6 sites there is no value, as a carrier is spread over the cell at charge −1."]}], "vertical_levels": [{"from_charge": "+1", "to_charge": "0", "above_valence_edge_in_hse06_ev": {"mean": 2.07, "standard_deviation": 0.2, "sites": 3}, "below_conduction_edge_in_hse06_ev": {"mean": 0.62, "standard_deviation": 0.27, "sites": 3}, "above_valence_edge_by_site_in_hse06_ev": [1.84, 2.16, 2.22, null, null, null], "notes_on_hse06": ["At 3 of the 6 sites there is no value, as a carrier lay away from the defect, the orbital nearest the gap wasn't the defect's, the changed state wasn't found on it, or a calculation failed. The mean leaves such sites out."]}], "states_in_hse06": [{"charge": "+1", "sites_by_where_its_carriers_lie": {"on or beside the defect": 3, "some trapped elsewhere in the film": 3}, "sites_where_it_is_the_lowest_of_the_charges_tried_somewhere_in_the_gap": 6, "sites_by_unpaired_electrons": {"1": 6}, "sites_by_element_with_most_spin": {"O": 6}, "the_guests_spin_and_bonds_are_of": "the 3 of these sites with no carrier elsewhere", "spin_on_the_added_B_where_the_state_has_unpaired_electrons": {"mean": -0.01, "standard_deviation": 0.0, "sites": 3}, "bonds_of_the_added_B": {"O": {"mean_number": 3.7, "mean_length_angstrom": 1.45}}, "formation_energy_in_r2scan_ev": {"mean": -0.99, "standard_deviation": 0.53, "sites": 5}}, {"charge": "0", "sites_where_it_is_the_lowest_of_the_charges_tried_somewhere_in_the_gap": 6, "sites_by_unpaired_electrons": {"0": 6}, "bonds_of_the_added_B": {"O": {"mean_number": 3.7, "mean_length_angstrom": 1.47}}, "formation_energy_in_r2scan_ev": {"mean": -1.06, "standard_deviation": 0.43, "sites": 6}}, {"charge": "−1", "sites_by_where_its_carriers_lie": {"some spread over the cell": 6}, "sites_where_it_is_the_lowest_of_the_charges_tried_somewhere_in_the_gap": 0}], "film": {"cells": 6, "atoms_in_a_cell": {"Ga": 15, "In": 15, "O": 60, "Zn": 15}, "atoms_of_all_its_cells_by_number_of_bonds_in_r2scan": {"Ga": {"4": 48, "5": 37, "6": 5}, "In": {"5": 43, "6": 47}, "O": {"2": 1, "3": 147, "4": 210, "5": 2}, "Zn": {"3": 1, "4": 60, "5": 28, "6": 1}}, "density_in_r2scan_rvv10_g_per_cm3": 6.09, "static_dielectric_constant_in_r2scan": 12.78, "electronic_dielectric_constant_in_r2scan": 4.14, "gap_in_hse06_ev": 2.69, "gap_in_r2scan_ev": 1.5, "cells_found_to_trap_one_hole_stably_with_nothing_added_in_hse06": "6 of 6", "level_of_that_hole_above_valence_edge_in_hse06_ev": {"mean": 0.62, "standard_deviation": 0.11, "sites": 6}, "cells_found_to_trap_one_electron_stably_with_nothing_added_in_hse06": "0 of 6"}, "run_times": ["a batch of r²SCAN relaxations in our DFT code, 83 runs (105 atoms): 16 to 942 s each on 16 vCPUs (AMD EPYC).", "a batch of r²SCAN single points in our DFT code, 6 runs (105 atoms): 10 to 14 s each on 16 vCPUs (AMD EPYC).", "a batch of HSE06 relaxations in our DFT code, 37 runs (105 atoms): 86 to 2,376 s each on 16 vCPUs (AMD EPYC).", "a batch of HSE06 single points in our DFT code, 9 runs (105 atoms): 35 to 141 s each on 16 vCPUs (AMD EPYC)."]}